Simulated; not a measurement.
{"subject": "A step of wet etching: the Si–N bond of Si(NH₂)₂(OH)–NH₂, attacked in water by HF₂⁻ with NH₄⁺, with 3 further water molecules", "context": "The cluster is a free molecule that stands for one site of silicon nitride, with no lattice to hold it. The etchant is met in buffered HF. Clusters and etchants are crossed systematically, so this needn't be a workable etch, and one step's rate isn't a film's etch rate.", "cluster_smiles": "N[Si:1](N)(O)[NH2:2]", "etchant_smiles": "[F-:3].F.[NH4+]", "numbered_atoms": "1 is the centre, 2 leaves it, and 3 or an atom like it attacks. Protons on N, O, S and halogens are free to move, so the names are of the starting forms.", "total_charge": 0, "method": {"search": "A learned potential (OrbMol-v2), with a correction for the solvent that we fitted to DFT, searched at random for the complexes, intermediates and saddles, with protons passing directly or by way of the other molecules. It kept only paths on which the named etchant breaks the named bond, though a water may bind the centre too, and which leave the cluster's other bonds whole. So an attack by another of the molecules, on another bond or on a capping group may be faster. Most of that search ran on a quicker network that we taught to copy the potential, which then refined the lowest. All structures are closed shells, so no path by way of radicals, or of the solid's own electrons and holes, was searched.", "structures_and_vibrations": "B3LYP-D4 in PySCF, in a C-PCM continuum of water with SMD's radii (but at least 2 Å for metals), then converged the lowest candidates, followed each saddle downhill to both its ends by relaxations in short steps, and gave the vibrations, by differences of its forces. Its basis is def2-SVP on H to F, and def2-TZVP on heavier atoms without the main groups' f functions, with diffuse functions on N, chalcogens and halogens. Every structure, vibration and energy here is from DFT or beyond. ", "energies": "Final energies are single points by PySCF, in the def2-TZVPD basis with density fitting, in SMD's continuum of water at 25 °C, with SMD18's radii for Br and I and at least 2 Å for each metal. Elements past Kr have def2's scalar-relativistic core potentials, and there is no other relativity, no spin–orbit coupling and no counterpoise correction. The second continuum is C-PCM, with 1.2 times the van der Waals radii (1.32 Å for H, and at least 2.4 Å for metals) and no surface tensions. The values in a vacuum are on the same structures. There most ions with two or more negative charges don't bind their last electrons, which only the basis holds in. CCSD(T) is a composite estimate of its basis limit in a vacuum, with ωB97M-V's solvation energy added: Hartree–Fock in quadruple zeta, MP2's correlation extrapolated from triple and quadruple zeta (both by PySCF), and Psi4's DLPNO-CCSD(T) less its local MP2 in triple zeta, with its normal cut-offs, but for a tight one on pairs and looser ones on triples. The bases are jun-cc-pV(n+d)Z for H, B to F and Al to Cl, cc-pwCVnZ for the d block, and aug-cc-pwCVnZ less its highest diffuse shell for the heavier p block, with core potentials from Cu on. The d block's outer cores and the heavier p block's d shells are correlated, and other cores are frozen. On 14 small reactions of ours, the local approximation was 0.014 eV (0.6% of their mean size) from canonical CCSD(T) on average, and at most 0.04 eV (3%), and bound every complex a little too weakly.", "charges_and_bond_orders": "Charges, Wiberg's bond orders (both in intrinsic atomic orbitals) and frontier levels are ωB97M-V's in SMD. Atoms are numbered by their lines in that point's own structure, and angles are in degrees.", "free_energies": "A free energy adds to each method's energy the zero-point and thermal terms of a rigid rotor and harmonic oscillator, with Grimme's free-rotor entropy for soft modes, at 1 mol/L. Each state is the lowest arrangement that was found for it, with no symmetry number or entropy of conformers, so values are for one bond. Changes of conformer and of hydrogen bonds, the moves of protons away from an intermediate's centre or within the reactants' and products' complexes, and a metal's uptake of water are all taken to be fast.", "barriers_and_rates": "The barrier is the largest rise in free energy along the path, from the separate reactants, their complex, or any intermediate that is reached before that rise's top. B3LYP-D4, with estimated thermal terms, judges which minima off the path are so reached. But where such a minimum seemed deep enough to raise the barrier, and its way in lay within about 30 kJ/mol of that top, ωB97M-V at 25 °C settles it for all methods. Every method's barrier is along the path that is lowest by ωB97M-V, which needn't be its own lowest. Rates are Eyring's, with no tunnelling or recrossing. The continuum is that of pure water at 25 °C at every temperature, which is a rough stand-in for a hot or concentrated bath, and its own entropy is counted in the energy. Bringing molecules together costs a gas's entropy here, so a barrier from the separate reactants probably grows too fast with temperature, by roughly 15 kJ/mol in 100 K, and these rates give no reliable activation energy."}, "known_errors": "These calculations missed their check against measurements, in every method. On 31 measured rates of molecules in water, ωB97M-V's barriers are 13 kJ/mol (17%) off on average, which is over a hundredfold in rate. It orders 49 of 53 clearly different pairs of molecules' rates rightly, but its differences are about as far off as the measured ones are large. Against 19 etch rates of Si, Ge and their compounds, each taken as one site's barrier, it's 27 kJ/mol (30%) off, and orders only 16 of 21 clear pairs rightly, so it doesn't predict selectivities. Its 22 activation energies are 30 kJ/mol (51%) too low on average. No molecule tested an oxidation, fluoride's attack on Si, or any bond of Si or Ge but Si–O, and nothing tested HfO₂, ZrO₂, a low-k film or any III–V compound but AlN. For Si–N bonds, ωB97M-V's barriers are 38 kJ/mol (40%) too low on average against six etch rates of silicon nitride, and they wrongly make it faster than silica in dilute HF. In our own tests, three new searches in place of the one, with an earlier and less thorough way of following them up, moved 102 barriers by 4 kJ/mol (6%) on average, 13 of them by over 10, and by at most 26. Converging and vibrating the structures again in a triple-zeta basis on every atom moved 21 smaller cases' barriers by 1.2 kJ/mol (1.4%) on average, and by at most 4. The forces leave out the grid's response. Adding it, on a finer grid, moved 34 structures' free energies by 0.3 kJ/mol on average (0.4% of a typical barrier), and by at most 3.", "separate_reactants": {"about": "The zero of every level is the cluster alone at 1 mol/L, and the etchant together with its waters at 1 mol/L, each in the continuum. That leaves out the coming together of HF₂⁻ and NH₄⁺ from a dilute bath, whose free energy is +11 kJ/mol by ωB97M-V at 1 mol/L, from three waters round each.", "cluster": {"centre": "Si2", "centre's_charge": 1.79, "centre's_neighbours": [{"atoms": "Si2–N4", "group": "NH₂, which leaves", "length_ang": 1.707, "bond_order": 0.83, "charge": -1.06, "hydrogen_bonds_accepted": 0}, {"atoms": "Si2–N1", "group": "NH₂", "length_ang": 1.719, "bond_order": 0.8, "charge": -1.07, "hydrogen_bonds_accepted": 0, "angle_from_the_leaving_atom": 105}, {"atoms": "Si2–N3", "group": "NH₂", "length_ang": 1.716, "bond_order": 0.8, "charge": -1.06, "hydrogen_bonds_accepted": 0, "angle_from_the_leaving_atom": 106}, {"atoms": "Si2–O5", "group": "OH", "length_ang": 1.669, "bond_order": 0.7, "charge": -0.93, "hydrogen_bonds_accepted": 0, "angle_from_the_leaving_atom": 119}], "highest_filled_eV": -9.306, "lowest_empty_eV": 0.772}, "etchant_with_its_waters": {"molecules": "HF₂⁻ + NH₄⁺ + 3 H₂O", "highest_filled_eV": -11.541}}, "mechanism": "associative: the centre takes a new group, and the bond breaks afterwards", "lowest_path_found": [{"point": "the reactants' complex", "molecules": "SiH₈N₃O⁺ + 2 F⁻ + NH₄⁺ + 3 H₂O", "free_energy_at_25_C_kJ_per_mol": {"ωB97M-V": -4.0, "PBE0-D3(BJ)": -12.2, "r²SCAN-D4": -15.1, "LC-ωPBE-D3(BJ)": -8.3, "ωB97M-V in C-PCM": 4.1}, "energy_without_thermal_terms_by_ωB97M-V_kJ_per_mol": -69.0, "centre": "Si2", "centre's_charge": 1.83, "centre's_neighbours": [{"atoms": "Si2–N5", "group": "NH₃, which leaves", "length_ang": 1.838, "bond_order": 0.54, "charge": -0.82, "hydrogen_bonds_accepted": 0}, {"atoms": "Si2–N1", "group": "NH₂", "length_ang": 1.69, "bond_order": 0.86, "charge": -1.06, "hydrogen_bonds_accepted": 0, "angle_from_the_leaving_atom": 112}, {"atoms": "Si2–N3", "group": "NH₂", "length_ang": 1.689, "bond_order": 0.87, "charge": -1.06, "hydrogen_bonds_accepted": 0, "angle_from_the_leaving_atom": 102}, {"atoms": "Si2–O4", "group": "OH", "length_ang": 1.621, "bond_order": 0.81, "charge": -0.95, "hydrogen_bonds_accepted": 0, "angle_from_the_leaving_atom": 104}]}, {"point": "saddle 1", "what": "Between the two ends of its descents, Si2–F6 forms.", "unstable_mode_per_cm": "148i", "that_mode_mostly_changes": ["Si2–F6"], "free_energy_at_25_C_kJ_per_mol": {"ωB97M-V": 17.1, "PBE0-D3(BJ)": 14.9, "r²SCAN-D4": 9.0, "LC-ωPBE-D3(BJ)": 14.7, "ωB97M-V in C-PCM": 26.9}, "energy_without_thermal_terms_by_ωB97M-V_kJ_per_mol": -49.2, "centre": "Si2", "centre's_charge": 1.81, "centre's_neighbours": [{"atoms": "Si2–N5", "group": "NH₃, which leaves", "length_ang": 1.845, "bond_order": 0.54, "charge": -0.8, "hydrogen_bonds_accepted": 0}, {"atoms": "Si2–N1", "group": "NH₂", "length_ang": 1.691, "bond_order": 0.87, "charge": -1.04, "hydrogen_bonds_accepted": 0, "angle_from_the_leaving_atom": 111}, {"atoms": "Si2–N3", "group": "NH₂", "length_ang": 1.722, "bond_order": 0.79, "charge": -1.02, "hydrogen_bonds_accepted": 1, "angle_from_the_leaving_atom": 110}, {"atoms": "Si2–O4", "group": "OH", "length_ang": 1.655, "bond_order": 0.74, "charge": -0.95, "hydrogen_bonds_accepted": 0, "angle_from_the_leaving_atom": 100}, {"atoms": "Si2–F6", "group": "F", "length_ang": 2.393, "bond_order": 0.14, "charge": -0.69, "hydrogen_bonds_accepted": 2, "angle_from_the_leaving_atom": 75}]}, {"point": "intermediate 1", "what": "an adduct", "molecules": "SiH₈N₃OF + F⁻ + NH₄⁺ + 3 H₂O", "free_energy_at_25_C_kJ_per_mol": {"ωB97M-V": -36.3, "PBE0-D3(BJ)": -36.2, "r²SCAN-D4": -46.0, "LC-ωPBE-D3(BJ)": -36.8, "ωB97M-V in C-PCM": -26.0}, "energy_without_thermal_terms_by_ωB97M-V_kJ_per_mol": -112.9, "note": "It's the same molecule as intermediate 4, but for its conformer and any protons away from the centre, with a like group named as the one that leaves. So no saddle need be crossed between them.", "centre": "Si2", "centre's_charge": 1.8, "centre's_neighbours": [{"atoms": "Si2–N5", "group": "NH₃, which leaves", "length_ang": 2.01, "bond_order": 0.4, "charge": -0.77, "hydrogen_bonds_accepted": 0}, {"atoms": "Si2–N1", "group": "NH₂", "length_ang": 1.756, "bond_order": 0.72, "charge": -1.01, "hydrogen_bonds_accepted": 1, "angle_from_the_leaving_atom": 88}, {"atoms": "Si2–N3", "group": "NH₂", "length_ang": 1.718, "bond_order": 0.82, "charge": -1.05, "hydrogen_bonds_accepted": 0, "angle_from_the_leaving_atom": 89}, {"atoms": "Si2–O4", "group": "OH", "length_ang": 1.677, "bond_order": 0.69, "charge": -0.91, "hydrogen_bonds_accepted": 1, "angle_from_the_leaving_atom": 85}, {"atoms": "Si2–F6", "group": "F", "length_ang": 1.722, "bond_order": 0.48, "charge": -0.63, "hydrogen_bonds_accepted": 1, "angle_from_the_leaving_atom": 179}]}, {"point": "saddle 2", "what": "Between the two ends of its descents, Si2–N5 breaks.", "unstable_mode_per_cm": "68i", "that_mode_mostly_changes": ["Si2–N5"], "free_energy_at_25_C_kJ_per_mol": {"ωB97M-V": -18.2, "PBE0-D3(BJ)": -16.0, "r²SCAN-D4": -24.3, "LC-ωPBE-D3(BJ)": -10.1, "ωB97M-V in C-PCM": -18.7}, "energy_without_thermal_terms_by_ωB97M-V_kJ_per_mol": -86.0, "centre": "Si2", "centre's_charge": 1.88, "centre's_neighbours": [{"atoms": "Si2–N5", "group": "NH₃, which leaves", "length_ang": 2.926, "bond_order": 0.08, "charge": -0.86, "hydrogen_bonds_accepted": 0}, {"atoms": "Si2–N1", "group": "NH₂", "length_ang": 1.703, "bond_order": 0.83, "charge": -1.06, "hydrogen_bonds_accepted": 0, "angle_from_the_leaving_atom": 78}, {"atoms": "Si2–N3", "group": "NH₂", "length_ang": 1.728, "bond_order": 0.76, "charge": -1.03, "hydrogen_bonds_accepted": 1, "angle_from_the_leaving_atom": 76}, {"atoms": "Si2–O4", "group": "OH", "length_ang": 1.631, "bond_order": 0.76, "charge": -0.91, "hydrogen_bonds_accepted": 1, "angle_from_the_leaving_atom": 79}, {"atoms": "Si2–F6", "group": "F", "length_ang": 1.642, "bond_order": 0.58, "charge": -0.61, "hydrogen_bonds_accepted": 0, "angle_from_the_leaving_atom": 175}]}, {"point": "the products' complex", "molecules": "SiH₈N₂O₂F₂ + 2 NH₃ + 2 H₂O", "free_energy_at_25_C_kJ_per_mol": {"ωB97M-V": -105.9, "PBE0-D3(BJ)": -93.2, "r²SCAN-D4": -111.2, "LC-ωPBE-D3(BJ)": -98.8, "ωB97M-V in C-PCM": -97.4}, "energy_without_thermal_terms_by_ωB97M-V_kJ_per_mol": -175.8, "centre": "Si2", "centre's_charge": 1.87, "centre's_neighbours": [{"atoms": "Si2–N5", "group": "NH₃, which leaves", "length_ang": 4.241, "bond_order": 0, "charge": -0.85, "hydrogen_bonds_accepted": 1}, {"atoms": "Si2–N1", "group": "NH₃", "length_ang": 1.976, "bond_order": 0.43, "charge": -0.76, "hydrogen_bonds_accepted": 0}, {"atoms": "Si2–N3", "group": "NH₃", "length_ang": 1.999, "bond_order": 0.41, "charge": -0.76, "hydrogen_bonds_accepted": 0}, {"atoms": "Si2–O4", "group": "OH", "length_ang": 1.721, "bond_order": 0.61, "charge": -0.88, "hydrogen_bonds_accepted": 2}, {"atoms": "Si2–F6", "group": "F", "length_ang": 1.714, "bond_order": 0.48, "charge": -0.65, "hydrogen_bonds_accepted": 1}, {"atoms": "Si2–F7", "group": "F", "length_ang": 1.709, "bond_order": 0.49, "charge": -0.66, "hydrogen_bonds_accepted": 0}, {"atoms": "Si2–O11", "group": "OH", "length_ang": 1.726, "bond_order": 0.63, "charge": -0.96, "hydrogen_bonds_accepted": 0}], "imaginary_modes_counted_as_real_per_cm": ["37i"]}], "barrier": {"at_25_C_kJ_per_mol": {"ωB97M-V": 24.1, "PBE0-D3(BJ)": 27.1, "r²SCAN-D4": 25.5, "LC-ωPBE-D3(BJ)": 32.0, "ωB97M-V in C-PCM": 26.9}, "range_over_the_methods_kJ_per_mol": 7.9, "that_range_as_percent_of_ωB97M-V's_barrier": 33, "by_ωB97M-V_it_runs": "from intermediate 2, a side well that is reached more easily than that top, to saddle 2", "its_parts_by_ωB97M-V_kJ_per_mol": {"energy_in_a_vacuum": -1.7, "the_continuum": 33.0, "zero_point_energy": -8.5, "thermal_enthalpy": -0.4, "minus_T_times_entropy": 1.8}, "the_same_rise_by_the_structures'_B3LYP-D4_kJ_per_mol": 14.3}, "rates": [{"celsius": 25, "barrier_by_ωB97M-V_kJ_per_mol": 24.1, "log10_of_the_rate_per_second_with_1_mol_per_L_of_etchant_with_its_parts_together": {"ωB97M-V": 8.6, "PBE0-D3(BJ)": 8.0, "r²SCAN-D4": 8.3, "LC-ωPBE-D3(BJ)": 7.2, "ωB97M-V in C-PCM": 8.1}}, {"celsius": 80, "barrier_by_ωB97M-V_kJ_per_mol": 27.1, "log10_of_the_rate_per_second_with_1_mol_per_L_of_etchant_with_its_parts_together": {"ωB97M-V": 8.9, "PBE0-D3(BJ)": 8.8, "r²SCAN-D4": 9.1, "LC-ωPBE-D3(BJ)": 8.2, "ωB97M-V in C-PCM": 7.4}}], "other_minima": [{"point": "intermediate 2", "what": "an adduct", "molecules": "SiH₉N₃OF⁺ + F⁻ + NH₃ + 3 H₂O", "free_energy_at_25_C_kJ_per_mol": {"ωB97M-V": -42.3, "PBE0-D3(BJ)": -41.9, "r²SCAN-D4": -49.8, "LC-ωPBE-D3(BJ)": -42.1, "ωB97M-V in C-PCM": -35.8}, "energy_without_thermal_terms_by_ωB97M-V_kJ_per_mol": -117.2, "centre": "Si2", "centre's_charge": 1.84, "centre's_neighbours": [{"atoms": "Si2–N5", "group": "NH₃, which leaves", "length_ang": 1.921, "bond_order": 0.48, "charge": -0.78, "hydrogen_bonds_accepted": 0}, {"atoms": "Si2–N1", "group": "NH₂", "length_ang": 1.723, "bond_order": 0.79, "charge": -1.03, "hydrogen_bonds_accepted": 1, "angle_from_the_leaving_atom": 91}, {"atoms": "Si2–N3", "group": "NH₃", "length_ang": 1.95, "bond_order": 0.46, "charge": -0.77, "hydrogen_bonds_accepted": 0, "angle_from_the_leaving_atom": 176}, {"atoms": "Si2–O4", "group": "OH", "length_ang": 1.641, "bond_order": 0.77, "charge": -0.95, "hydrogen_bonds_accepted": 0, "angle_from_the_leaving_atom": 89}, {"atoms": "Si2–F6", "group": "F", "length_ang": 1.651, "bond_order": 0.57, "charge": -0.61, "hydrogen_bonds_accepted": 0, "angle_from_the_leaving_atom": 89}]}, {"point": "intermediate 3", "what": "an adduct", "molecules": "SiH₈N₃OF + F⁻ + NH₄⁺ + 3 H₂O", "free_energy_at_25_C_kJ_per_mol": {"ωB97M-V": -32.5, "PBE0-D3(BJ)": -36.3, "r²SCAN-D4": -46.9, "LC-ωPBE-D3(BJ)": -36.8, "ωB97M-V in C-PCM": -20.5}, "energy_without_thermal_terms_by_ωB97M-V_kJ_per_mol": -108.7, "centre": "Si2", "centre's_charge": 1.81, "centre's_neighbours": [{"atoms": "Si2–N5", "group": "NH₃, which leaves", "length_ang": 1.994, "bond_order": 0.41, "charge": -0.76, "hydrogen_bonds_accepted": 0}, {"atoms": "Si2–N1", "group": "NH₃", "length_ang": 1.961, "bond_order": 0.44, "charge": -0.77, "hydrogen_bonds_accepted": 0, "angle_from_the_leaving_atom": 172}, {"atoms": "Si2–N3", "group": "NH₂", "length_ang": 1.716, "bond_order": 0.82, "charge": -1.05, "hydrogen_bonds_accepted": 0, "angle_from_the_leaving_atom": 89}, {"atoms": "Si2–O4", "group": "O", "length_ang": 1.604, "bond_order": 0.88, "charge": -1.06, "hydrogen_bonds_accepted": 3, "angle_from_the_leaving_atom": 93}, {"atoms": "Si2–F6", "group": "F", "length_ang": 1.661, "bond_order": 0.55, "charge": -0.62, "hydrogen_bonds_accepted": 0, "angle_from_the_leaving_atom": 86}]}, {"point": "intermediate 4", "what": "an adduct", "molecules": "SiH₈N₃OF + F⁻ + NH₄⁺ + 3 H₂O", "free_energy_at_25_C_kJ_per_mol": {"ωB97M-V": -35.8, "PBE0-D3(BJ)": -34.0, "r²SCAN-D4": -44.3, "LC-ωPBE-D3(BJ)": -35.5, "ωB97M-V in C-PCM": -22.6}, "energy_without_thermal_terms_by_ωB97M-V_kJ_per_mol": -113.3, "note": "It's the same molecule as intermediate 1, but for its conformer and any protons away from the centre, with a like group named as the one that leaves. So no saddle need be crossed between them.", "centre": "Si2", "centre's_charge": 1.8, "centre's_neighbours": [{"atoms": "Si2–N5", "group": "NH₂, which leaves", "length_ang": 1.755, "bond_order": 0.72, "charge": -1.02, "hydrogen_bonds_accepted": 1}, {"atoms": "Si2–N1", "group": "NH₃", "length_ang": 2.008, "bond_order": 0.4, "charge": -0.77, "hydrogen_bonds_accepted": 0, "angle_from_the_leaving_atom": 89}, {"atoms": "Si2–N3", "group": "NH₂", "length_ang": 1.715, "bond_order": 0.83, "charge": -1.04, "hydrogen_bonds_accepted": 0, "angle_from_the_leaving_atom": 127}, {"atoms": "Si2–O4", "group": "OH", "length_ang": 1.682, "bond_order": 0.67, "charge": -0.91, "hydrogen_bonds_accepted": 1, "angle_from_the_leaving_atom": 113}, {"atoms": "Si2–F6", "group": "F", "length_ang": 1.724, "bond_order": 0.48, "charge": -0.63, "hydrogen_bonds_accepted": 1, "angle_from_the_leaving_atom": 91}]}], "ways_into_side_wells": [{"from": "intermediate 4", "to": "intermediate 2", "point": "saddle 3", "what": "Between the two ends of its descents, H21 moves from N8 to N5.", "unstable_mode_per_cm": "1049i", "that_mode_mostly_changes": ["N8–H21", "N5–H21"], "free_energy_at_25_C_kJ_per_mol": {"ωB97M-V": -27.1, "PBE0-D3(BJ)": -31.8, "r²SCAN-D4": -43.8, "LC-ωPBE-D3(BJ)": -30.7, "ωB97M-V in C-PCM": -14.7}, "energy_without_thermal_terms_by_ωB97M-V_kJ_per_mol": -89.3, "centre": "Si2", "centre's_charge": 1.83, "centre's_neighbours": [{"atoms": "Si2–N5", "group": "NH₃, which leaves", "length_ang": 1.813, "bond_order": 0.59, "charge": -0.89, "hydrogen_bonds_accepted": 0}, {"atoms": "Si2–N1", "group": "NH₃", "length_ang": 2.02, "bond_order": 0.41, "charge": -0.78, "hydrogen_bonds_accepted": 0, "angle_from_the_leaving_atom": 87}, {"atoms": "Si2–N3", "group": "NH₂", "length_ang": 1.705, "bond_order": 0.86, "charge": -1.04, "hydrogen_bonds_accepted": 0, "angle_from_the_leaving_atom": 123}, {"atoms": "Si2–O4", "group": "OH", "length_ang": 1.668, "bond_order": 0.71, "charge": -0.91, "hydrogen_bonds_accepted": 1, "angle_from_the_leaving_atom": 111}, {"atoms": "Si2–F6", "group": "F", "length_ang": 1.697, "bond_order": 0.5, "charge": -0.65, "hydrogen_bonds_accepted": 0, "angle_from_the_leaving_atom": 91}], "other_changing_bonds": [{"atoms": "N5–H21", "length_ang": 1.269, "bond_order": 0.46}, {"atoms": "N8–H21", "length_ang": 1.342, "bond_order": 0.4}], "other_imaginary_modes_counted_as_real_per_cm": ["37i"]}, {"from": "intermediate 2", "to": "intermediate 3", "point": "saddle 4", "what": "Between the two ends of its descents, H22 moves from O4 to N8.", "unstable_mode_per_cm": "707i", "that_mode_mostly_changes": ["N8–H22", "O4–H22"], "free_energy_at_25_C_kJ_per_mol": {"ωB97M-V": -34.5, "PBE0-D3(BJ)": -39.2, "r²SCAN-D4": -50.9, "LC-ωPBE-D3(BJ)": -39.6, "ωB97M-V in C-PCM": -22.8}, "energy_without_thermal_terms_by_ωB97M-V_kJ_per_mol": -99.7, "note": "By ωB97M-V, with the thermal terms, it lies under a neighbouring minimum, and so is no barrier from that side.", "centre": "Si2", "centre's_charge": 1.82, "centre's_neighbours": [{"atoms": "Si2–N5", "group": "NH₃, which leaves", "length_ang": 1.969, "bond_order": 0.44, "charge": -0.76, "hydrogen_bonds_accepted": 0}, {"atoms": "Si2–N1", "group": "NH₃", "length_ang": 1.943, "bond_order": 0.46, "charge": -0.77, "hydrogen_bonds_accepted": 0, "angle_from_the_leaving_atom": 174}, {"atoms": "Si2–N3", "group": "NH₂", "length_ang": 1.707, "bond_order": 0.84, "charge": -1.05, "hydrogen_bonds_accepted": 0, "angle_from_the_leaving_atom": 90}, {"atoms": "Si2–O4", "group": "OH", "length_ang": 1.629, "bond_order": 0.79, "charge": -0.96, "hydrogen_bonds_accepted": 2, "angle_from_the_leaving_atom": 90}, {"atoms": "Si2–F6", "group": "F", "length_ang": 1.653, "bond_order": 0.56, "charge": -0.61, "hydrogen_bonds_accepted": 0, "angle_from_the_leaving_atom": 87}], "other_changing_bonds": [{"atoms": "O4–H22", "length_ang": 1.164, "bond_order": 0.47}, {"atoms": "N8–H22", "length_ang": 1.346, "bond_order": 0.39}]}], "net_reaction": {"about": "That bond's reaction with the neutral reagent, between separate molecules in the continuum with no explicit water, each at 1 mol/L but for water, which is pure. Against eight measured equilibria, ωB97M-V's net reactions are 28 kJ/mol (109%) too favourable for the four in which HF replaces a borate's OH, and 6 (47%) off on average for the rest. Against the NBS tables (Wagman et al., J. Phys. Chem. Ref. Data 11, Suppl. 2, 1982), ωB97M-V in SMD hydrates a lone HF 14 kJ/mol (43%) too weakly, and a water 4 kJ/mol (16%) too strongly, which by itself makes the side with HF too high.", "smiles": "F + N[Si](N)(N)O >> N + N[Si](N)(O)F", "free_energy_at_25_C_kJ_per_mol": {"ωB97M-V": -93.7, "PBE0-D3(BJ)": -89.7, "r²SCAN-D4": -97.8, "LC-ωPBE-D3(BJ)": -90.5, "CCSD(T)": -92.8, "ωB97M-V in C-PCM": -95.4}, "energy_without_thermal_terms_by_ωB97M-V_kJ_per_mol": -90.4}, "other_saddles_or_held_points": {"about": "These are the structures' own B3LYP-D4 energies, with no thermal terms, above the reactants' complex. None is on the paths above.", "list": [{"between": ["intermediate 2", "intermediate 1"], "is_a_saddle": true, "energy_kJ_per_mol": 3.1, "changing_bonds_ang": ["N–H 1.31", "N–H 1.29"]}, {"between": ["the products' complex", "intermediate 3"], "is_a_saddle": true, "energy_kJ_per_mol": 12.9, "changing_bonds_ang": ["Si–N 3.14"]}, {"between": ["the reactants' complex", "intermediate 4"], "is_a_saddle": true, "energy_kJ_per_mol": 42.5, "changing_bonds_ang": ["Si–F 2.46"]}]}, "starts_in_the_search": 9195, "series": ["Si–NH₂, with NH₂ or OH on the centre, in which what changes is the number of OH groups on the centre", "Si(NH₂)₂(OH)–NH₂ with each etchant"], "structures_ang": {"the separate cluster": ["N 0.001 1.604 -0.238", "Si 0.127 -0.075 0.105", "N -1.036 -0.932 1.031", "N 0.137 -0.829 -1.426", "O 1.470 -0.211 1.086", "H -0.708 1.931 -0.892", "H 0.132 2.283 0.509", "H -1.070 -0.804 2.040", "H -1.974 -1.060 0.658", "H 0.073 -1.840 -1.516", "H 0.624 -0.414 -2.216", "H 2.225 0.349 0.857"], "the reactants' complex": ["N -3.374 -0.053 0.888", "Si -1.767 0.464 0.815", "N -1.342 1.208 2.270", "O -1.495 1.271 -0.564", "N -0.598 -0.952 0.739", "F 1.994 -0.203 0.733", "F -0.412 0.347 -2.640", "N 1.892 1.141 -1.571", "O 2.268 -2.383 -0.852", "O 1.715 1.583 2.641", "O -0.360 -2.113 -1.888", "H -3.917 -0.241 0.049", "H -3.769 -0.501 1.711", "H -0.364 1.417 2.492", "H -1.982 1.856 2.723", "H -1.096 0.874 -1.405", "H -0.669 -1.490 -0.150", "H 0.411 -0.651 0.799", "H -0.757 -1.616 1.505", "H 2.709 0.918 -2.147", "H 1.967 0.646 -0.642", "H 1.864 2.155 -1.420", "H 1.009 0.833 -2.062", "H 1.382 -2.383 -1.271", "H 2.236 -1.614 -0.239", "H 1.963 2.440 2.264", "H 1.867 0.929 1.910", "H -0.417 -1.200 -2.291", "H -0.958 -2.680 -2.397"], "saddle 1": ["N 2.205 1.232 1.393", "Si 1.313 0.176 0.419", "N 0.124 -0.948 0.958", "O 2.500 -0.769 -0.243", "N 0.710 1.032 -1.101", "F -0.429 1.632 1.176", "F -0.252 -0.683 -2.932", "N -2.016 -1.184 -1.027", "O -0.628 1.460 3.771", "O -2.788 1.313 0.111", "O 1.571 -2.380 -2.236", "H 1.774 1.899 2.023", "H 3.186 1.054 1.589", "H 0.492 -1.867 1.206", "H -0.524 -0.625 1.674", "H 2.216 -1.417 -0.938", "H 0.339 0.380 -1.847", "H 1.473 1.567 -1.532", "H -1.466 -1.043 -1.916", "H -2.671 -1.966 -1.104", "H -0.029 1.700 -0.857", "H -2.509 -0.304 -0.771", "H -1.308 -1.347 -0.275", "H -0.542 1.527 2.782", "H 0.149 0.954 4.048", "H -2.958 2.093 -0.437", "H -1.895 1.474 0.526", "H 0.833 -1.784 -2.558", "H 1.130 -3.176 -1.904"], "intermediate 1": ["N 0.220 0.332 -1.945", "Si -0.215 -0.984 -0.866", "N -0.956 -2.448 -1.374", "O 0.342 -0.834 0.708", "N 1.578 -1.810 -1.244", "F -1.738 -0.251 -0.539", "F -1.026 0.285 2.619", "N -0.995 2.499 1.234", "O 1.351 2.338 -0.343", "O -3.297 -0.705 1.747", "O 2.645 0.465 1.327", "H -0.570 0.840 -2.339", "H 1.693 -2.121 -2.214", "H -1.964 -2.566 -1.370", "H -0.468 -3.290 -1.662", "H -0.253 -0.429 1.397", "H 2.345 -1.158 -1.050", "H 1.742 -2.627 -0.649", "H -1.806 2.507 0.608", "H -1.025 1.621 1.842", "H -0.118 2.500 0.659", "H 0.890 0.150 -2.691", "H -1.024 3.338 1.820", "H 0.977 1.643 -0.957", "H 1.938 1.818 0.248", "H -3.022 -0.684 0.814", "H -2.488 -0.341 2.192", "H 1.851 -0.090 1.110", "H 3.394 0.004 0.920"], "saddle 2": ["N 1.772 -1.495 -2.313", "Si 1.114 -1.742 -0.762", "N -0.494 -2.323 -0.507", "O 1.531 -0.513 0.225", "N -0.577 0.410 -1.795", "F 1.979 -3.035 -0.235", "F 0.643 -0.088 2.557", "N -0.168 2.225 1.541", "O -2.632 1.023 0.689", "O -1.628 -1.226 1.857", "O 1.874 2.089 -0.531", "H 1.301 -0.873 -2.962", "H -1.121 0.325 -2.657", "H -0.588 -3.340 -0.512", "H -1.200 -1.919 -1.120", "H 1.162 -0.412 1.162", "H -1.234 0.691 -1.065", "H 0.059 1.198 -1.930", "H -1.113 1.996 1.171", "H 0.176 1.377 2.070", "H 0.496 2.400 0.761", "H 2.176 -2.295 -2.797", "H -0.217 3.045 2.152", "H -2.361 0.177 1.138", "H -3.463 1.284 1.112", "H -0.814 -0.812 2.243", "H -1.270 -1.690 1.056", "H 2.742 2.397 -0.231", "H 1.854 1.124 -0.317"], "the products' complex": ["N 0.109 -0.954 -2.880", "Si 0.274 -0.135 -1.089", "N -1.104 1.176 -1.704", "O 0.317 0.664 0.435", "N -1.197 -2.674 1.973", "F -1.077 -1.078 -0.618", "F 1.421 0.903 -1.815", "N 2.019 2.792 0.846", "O -1.948 1.123 1.815", "O 1.092 -1.142 2.387", "O 1.423 -1.375 -0.739", "H -0.694 -1.586 -2.946", "H 0.942 -1.517 -3.073", "H -0.677 2.070 -1.962", "H -1.751 1.368 -0.933", "H 1.930 3.185 1.786", "H 0.300 -1.747 2.344", "H -1.371 -2.293 1.038", "H 1.856 3.561 0.192", "H 0.030 -0.282 -3.649", "H 1.525 -1.516 0.215", "H 0.952 1.434 0.526", "H 2.999 2.521 0.735", "H -2.253 0.252 2.106", "H -1.113 0.939 1.308", "H -1.141 -3.690 1.884", "H -1.683 0.885 -2.497", "H 0.840 -0.411 1.776", "H -2.022 -2.472 2.542"], "intermediate 2": ["N -0.173 0.181 -1.877", "Si 0.911 0.522 -0.581", "N -0.247 1.975 0.011", "O 0.877 -0.239 0.873", "N 2.141 -0.815 -1.206", "F 2.101 1.653 -0.758", "F -0.552 0.443 2.888", "N 0.673 -3.307 -1.298", "O -2.622 0.620 1.375", "O -2.301 -1.383 -0.544", "O 0.470 2.830 2.792", "H -0.861 0.864 -2.184", "H 0.112 -0.404 -2.660", "H -0.344 2.706 -0.700", "H 0.118 2.435 0.862", "H -2.497 -0.731 0.165", "H 1.673 -1.760 -1.252", "H 2.942 -0.906 -0.575", "H -1.565 -0.958 -1.037", "H 0.077 -3.339 -2.128", "H 0.044 -3.335 -0.491", "H 0.304 0.053 1.641", "H 1.204 -4.181 -1.287", "H -3.432 0.821 1.865", "H -1.893 0.540 2.056", "H 2.524 -0.614 -2.135", "H -1.197 1.658 0.252", "H 0.100 1.915 2.933", "H 1.413 2.756 3.000"], "intermediate 3": ["N -2.086 -0.103 0.347", "Si -0.624 -1.380 0.073", "N -0.576 -1.682 1.762", "O 0.285 -0.354 -0.760", "N 0.657 -2.884 -0.198", "F -1.689 -2.284 -0.825", "F 0.777 3.236 0.745", "N -0.144 2.160 -1.495", "O 1.981 -0.965 -2.677", "O 2.182 0.946 0.740", "O -1.182 2.131 2.012", "H -2.904 -0.512 0.809", "H -1.786 0.711 0.918", "H -1.043 -1.091 2.444", "H 0.112 -2.283 2.205", "H 1.741 1.828 0.800", "H 0.841 -3.017 -1.197", "H 1.566 -2.696 0.236", "H -2.417 0.267 -0.549", "H 0.208 2.710 -0.662", "H -1.124 2.391 -1.680", "H -0.040 1.115 -1.252", "H 0.409 2.387 -2.326", "H 2.862 -0.817 -2.303", "H 1.346 -0.749 -1.928", "H 0.331 -3.785 0.166", "H 1.534 0.408 0.221", "H -0.407 2.577 1.560", "H -0.810 1.736 2.814"], "intermediate 4": ["N 1.919 1.386 -0.922", "Si 1.229 0.644 0.812", "N 2.814 0.795 1.447", "O 0.798 -0.723 -0.069", "N -0.015 1.881 0.805", "F 0.641 0.016 2.306", "F -1.453 -2.018 0.506", "N -2.219 0.411 -0.343", "O -1.661 -2.908 -1.993", "O 0.065 -0.761 -2.700", "O -1.750 -1.233 3.005", "H 2.355 2.308 -0.821", "H 2.627 0.771 -1.337", "H 3.625 1.142 0.945", "H 3.033 0.527 2.401", "H 0.058 -1.275 0.285", "H 0.131 2.733 0.266", "H -0.387 2.135 1.719", "H 1.180 1.483 -1.624", "H -3.135 0.726 -0.010", "H -1.456 1.035 0.048", "H -2.203 0.452 -1.367", "H -2.033 -0.576 -0.026", "H -1.627 -2.668 -1.035", "H -1.087 -2.226 -2.401", "H 0.837 -1.017 -3.226", "H 0.391 -0.734 -1.765", "H -0.942 -0.689 2.999", "H -1.733 -1.616 2.093"], "saddle 3": ["N 0.313 0.557 1.904", "Si 1.415 0.945 0.256", "N 2.750 1.231 1.277", "O 0.959 -0.537 -0.359", "N 0.189 2.220 -0.142", "F 2.307 1.309 -1.141", "F -1.346 -1.357 0.532", "N -1.977 1.025 -0.974", "O -1.714 -2.516 -1.859", "O 0.307 -0.838 -2.992", "O -0.793 -2.966 2.522", "H 0.129 1.375 2.493", "H -0.592 0.130 1.662", "H 3.650 1.515 0.905", "H 2.755 1.139 2.288", "H 0.131 -0.947 0.008", "H 0.514 2.851 -0.879", "H -0.094 2.809 0.646", "H 0.786 -0.128 2.502", "H -2.839 1.536 -0.772", "H -0.877 1.680 -0.569", "H -1.953 0.829 -1.977", "H -1.995 0.125 -0.470", "H -1.626 -2.143 -0.949", "H -1.049 -2.009 -2.371", "H 1.021 -1.297 -3.458", "H 0.651 -0.691 -2.076", "H -0.019 -3.475 2.241", "H -1.001 -2.375 1.751"], "saddle 4": ["N -2.106 -0.068 0.325", "Si -0.672 -1.354 0.066", "N -0.562 -1.596 1.752", "O 0.232 -0.337 -0.829", "N 0.637 -2.796 -0.223", "F -1.733 -2.272 -0.808", "F 0.910 3.126 0.900", "N -0.223 2.049 -1.446", "O 2.100 -0.939 -2.697", "O 2.306 0.909 0.702", "O -1.212 2.156 1.939", "H -2.913 -0.476 0.806", "H -1.801 0.755 0.888", "H -1.051 -1.024 2.435", "H 0.113 -2.212 2.195", "H 1.823 1.773 0.808", "H 0.799 -2.949 -1.223", "H 1.552 -2.578 0.185", "H -2.460 0.291 -0.566", "H 0.175 2.605 -0.668", "H -1.204 2.313 -1.566", "H -0.042 0.754 -1.125", "H 0.268 2.296 -2.308", "H 2.952 -0.734 -2.284", "H 1.428 -0.731 -1.998", "H 0.343 -3.697 0.169", "H 1.675 0.367 0.186", "H -0.361 2.548 1.567", "H -0.975 1.823 2.817"]}, "run_times": ["search by a learned potential (OrbMol-v2) plus a model of solvation (29 atoms): 794 s on 32 vCPUs (AMD EPYC).", "convergence of saddles, with the descents to their ends, by B3LYP-D4 in C-PCM water, in PySCF, 7 runs (29 atoms): 241 to 793 s each on 8 vCPUs (AMD EPYC, Intel Xeon).", "relaxation of the lowest candidates by B3LYP-D4 in C-PCM water, in PySCF, 6 runs (29 atoms): 302 to 672 s each on 8 vCPUs (AMD EPYC, Intel Xeon).", "vibrations by B3LYP-D4 in C-PCM water, in PySCF, 12 runs (17 to 29 atoms): 160 to 1,423 s each on 16 vCPUs (AMD EPYC, Intel Xeon).", "def2-TZVPD single points in PySCF, in four functionals in SMD water, and in ωB97M-V also in C-PCM and a vacuum, 17 runs (2 to 29 atoms): 11 to 1,424 s each on 4 vCPUs (AMD EPYC, Intel Xeon).", "search by a learned potential (OrbMol-v2) plus a model of solvation, 3 runs (12 to 17 atoms): 99 to 483 s each on 16 vCPUs (AMD EPYC).", "relaxation of the lowest candidates by B3LYP-D4 in C-PCM water, in PySCF, 7 runs (2 to 17 atoms): 12 to 290 s each on 4 vCPUs (AMD EPYC, Intel Xeon).", "vibrations by B3LYP-D4 in C-PCM water, in PySCF, 4 runs (2 to 12 atoms): 7 to 191 s each on 4 vCPUs (AMD EPYC).", "search by a learned potential (OrbMol-v2) plus a model of solvation, 3 runs (2 to 10 atoms): 11 to 41 s each on 4 vCPUs (AMD EPYC)."]}